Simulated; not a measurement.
{"formula": "Pb3ZrTi2O9", "space_group": "Cm", "property": "refractive index and optical absorption", "method": {"name": "r²SCAN by independent particles, moved to HSE06's gap, without excitons, local fields, phonons or spin–orbit coupling", "program": "dft", "known_error": "In our tests on 54 crystals with direct gaps over 1.2 eV, it missed the refractive index measured below the gap by 3% on average, while Abbe numbers were about a quarter too high, and absorption near the edge was often only half the measured."}, "notes": ["If p, d or f levels of Pb form a band edge, spin–orbit coupling mixes them, which can brighten a weak or forbidden transition, though not one that parity forbids, and can shrink the spread between polarisations.", "The onsets share the error of HSE06's gap. In our tests on 25 oxides of early transition metals to which it gave 2 to 4 eV, HSE06 missed the measured gap, mostly an edge of absorption, by 0.4 eV on average, and was usually too wide.", "Coordinates of k are in the reciprocal axes of the conventional cell.", "The remaining notes are on the crystal's structure and ground state.", "The gap in r²SCAN is typically 20 to 30% too narrow, by our tests."], "caution": "Some of these results are doubtful; see the notes after them.", "values": {"refractive_index_at_long_wavelengths": 2.35, "electronic_permittivity": 5.54, "refractive_index_at_589_nm": 2.44, "refractive_index_at_589_nm_by_polarisation": {"nearly perpendicular to the bc plane": 2.42, "along b": 2.44, "at 7° from c": 2.45}, "birefringence_at_long_wavelengths": 0.032, "birefringence_at_589_nm": 0.037, "abbe_number": 23, "onset_of_direct_absorption_at_1_per_μm_eV": 4.15, "onset_above_band_gap_eV": 0.77, "onset_of_direct_absorption_at_10_per_μm_eV": 4.6, "direct_absorption_at_589_nm_per_μm": 0, "efficiency_of_an_ideal_solar_cell_0.5_μm_thick_by_direct_absorption_percent": 0.0}, "structure": {"cell": {"a": 10.277, "b": 5.603, "c": 7.035, "beta": 85.87}, "sites": [["Pb", "2a", 0, 0, 0], ["Pb", "2a", 0.3346, 0, 0.3257], ["Pb", "2a", 0.6577, 0, 0.6918], ["Zr", "2a", 0.976, 0, 0.4957], ["Ti", "2a", 0.3055, 0, 0.8242], ["Ti", "2a", 0.6511, 0, 0.1651], ["O", "2a", 0.1192, 0, 0.6615], ["O", "2a", 0.4409, 0, -0.0332], ["O", "2a", 0.7878, 0, 0.3039], ["O", "4b", 0.0345, 0.2623, 0.297], ["O", "4b", 0.1962, 0.2527, -0.0254], ["O", "4b", 0.358, 0.2449, 0.6414]], "relaxed_in": "r²SCAN", "starting_structure": "a calculated one from the Materials Project"}, "ground_state": {"method": "r²SCAN", "program": "dft", "energy_above_hull_meV_per_atom": 20, "magnetic_order": "none"}, "notes_on_the_results": {"notes": ["Every transition is moved up by 0.93 eV, which makes the least direct gap 4.00 eV, as in HSE06. The band gap in HSE06 is 3.38 eV, and without phonons nothing is absorbed between the two.", "The transition across r²SCAN's least direct gap, at the zone-boundary point k = (1, 0, 0.5), is weak: its Kane energy 2|p|²/m is 0.01 eV, as a mean over polarisations. The first transition at that point whose mean Kane energy is 1 eV or more lies 0.53 eV higher.", "Some polarisation reaches 1 per μm at 4.12 eV, and at 4.29 eV all of them do, a spread of 0.17 eV. The first polarisation lies along b and the last at 9° from a, 90° apart.", "Up to 11 eV, the mean ε₂, smoothed, has a peak of 9.2 at 7.4 eV.", "Spin–orbit coupling, which is left out, narrows the least direct gap by 0.29 eV, and may move the onsets by as much."]}, "run_times": {"this_property": ["HSE06 single point with band energies (15 atoms, 48 k-points, bands at 5 k-points): 35 s on 16 vCPUs (AMD EPYC).", "r²SCAN single point with independent-particle optics, 2 runs (15 atoms, 90 k-points): 45 s (1 k-point for the optics, 39 empty bands) and 6.9 min (60 empty bands) on 4 vCPUs (AMD EPYC).", "Together these used 40 vCPU-minutes."]}}